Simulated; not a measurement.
{"material": "amorphous La₀.₇Ga₀.₃O₁.₅ on 4H-SiC", "family": "amorphous insulators on GaN and silicon carbide", "design": {"channel": "4H-SiC", "host": "La", "guest": "Ga", "share": 0.3, "nitrogen": 0}, "what": "one cell of amorphous La₀.₇Ga₀.₃O₁.₅", "formula": "Ga12La28O60", "method": "Quenched from the melt with the learned potential PET-MAD, which also gave the vibrations, and relaxed with its cell in r²SCAN (our DFT code). The gap with vibrations is from one snapshot, so its difference from the gap at rest is noisy. A gap is at Γ. It passes over one filled level for every 20 anions, and up to as many empty ones that are spread over fewer than ten atoms. The optical permittivity is from r²SCAN in VASP.", "check_against_measurements": {"summary": "Barriers for holes were compared with 18 photoemission values from three groups, mostly of simple oxides on GaN. A change of insulator within one group's values was 0.63 eV off, against 1.03 eV for predicting no change, but among the metal oxides alone it was hardly better than predicting no change. Barriers for electrons failed the same check (1.6 eV off, no better than no change), and oxynitrides, the interface's own dipole and the other properties are unchecked.", "properties": {"barrier for holes": {"bar": "missed, with an error in a change of 0.63 eV, where 0.5 was allowed and predicting no change gives 1.03", "least_change_taken_as_resolved": "0.65 eV"}}, "failed": {"barrier for electrons": "an error in a change of 1.63 eV, against a bar of 0.50 and 1.60 for predicting no change"}}, "known_limit": "Against 12 measured cases on GaN and SiC, ten of this method's conduction edges were within about 0.8 eV, as often high as low. MgO's was about 3 eV too low, and that of an oxide of Al and Ti 1.5 eV too high. So a change in the barrier for electrons between insulators was no better than predicting none.", "caveats": ["By our own rule, a cell is partly crystallised if its cations' strongest Bragg peak is over half a perfect crystal's. Glassy ones have 0.15 to 0.4 of it, and some lie between.", "The hybrid's gaps of these glasses can miss those of real films by about 2 eV either way. Silica's is 9.9 eV against a measured 8.9 (Afanas'ev and Stesmans, 2000), and MgO's barriers on GaN are 2.3 eV for holes and 0.1 for electrons, against a measured 1.2 and 2.8 (Supardan and colleagues, 2019)."], "quench_ps": 13.8, "partly_crystallised": false, "density_g_cm3": 5.811, "optical_permittivity_zz": 3.975, "gap_ev": {"r2scan": 3.831, "hse06": 4.826, "dielectric_dependent_pbe0": 5.576, "dielectric_dependent_pbe0_with_vibrations": 5.208}, "cations": {"Ga": {"anions_around": 4.0, "median_bond_angstrom": 1.86}, "La": {"anions_around": 6.571, "median_bond_angstrom": 2.469}}, "largest_force_left_ev_angstrom": 0.025, "structure_from_learned_potential": {"lattice_angstrom": [[11.708, 0.0, 0.0], [0.0, 11.708, 0.0], [0.0, 0.0, 11.708]], "sites_fractional": [["La", 0.1509, 0.6746, 0.8066], ["La", 0.2124, 0.5034, 0.5017], ["O", 0.8993, 0.3507, 0.7105], ["Ga", 0.536, 0.7614, 0.6637], ["Ga", 0.0352, 0.9215, 0.6725], ["O", 0.856, 0.868, 0.3449], ["La", 0.4302, 0.6726, 0.2443], ["Ga", 0.2027, 0.9996, 0.2376], ["O", 0.4259, 0.5102, 0.1126], ["O", 0.9695, 0.7435, 0.8854], ["La", 0.9236, 0.4539, 0.2782], ["O", 0.0584, 0.5445, 0.6758], ["La", 0.0146, 0.2953, 0.5663], ["Ga", 0.698, 0.7638, 0.0966], ["O", 0.8584, 0.7872, 0.1059], ["O", 0.1865, 0.2901, 0.6902], ["O", 0.2244, 0.7192, 0.1678], ["La", 0.9432, 0.6505, 0.5491], ["O", 0.0659, 0.06, 0.6041], ["O", 0.6753, 0.4094, 0.5409], ["La", 0.3018, 0.9594, 0.7896], ["La", 0.6388, 0.1103, 0.943], ["La", 0.8739, 0.5978, 0.9992], ["O", 0.441, 0.1558, 0.4438], ["O", 0.0643, 0.9458, 0.1928], ["O", 0.6399, 0.0098, 0.4171], ["O", 0.711, 0.0142, 0.7717], ["O", 0.0694, 0.3418, 0.1853], ["La", 0.3561, 0.1688, 0.0404], ["O", 0.4659, 0.9925, 0.9028], ["La", 0.4658, 0.5813, 0.9318], ["O", 0.2539, 0.3223, 0.3927], ["Ga", 0.4148, 0.3121, 0.4119], ["O", 0.2412, 0.3349, 0.9608], ["Ga", 0.9575, 0.4787, 0.7804], ["La", 0.9963, 0.9127, 0.9903], ["La", 0.6748, 0.787, 0.4117], ["La", 0.9304, 0.0291, 0.4363], ["O", 0.3185, 0.6161, 0.3934], ["La", 0.6875, 0.2275, 0.4206], ["O", 0.6596, 0.6192, 0.0494], ["O", 0.2396, 0.1531, 0.2153], ["La", 0.6952, 0.3918, 0.7359], ["La", 0.4754, 0.0023, 0.2973], ["Ga", 0.5272, 0.8539, 0.9367], ["La", 0.0278, 0.7572, 0.2588], ["O", 0.2465, 0.9652, 0.3874], ["O", 0.3713, 0.0971, 0.6625], ["O", 0.5889, 0.2188, 0.6899], ["O", 0.4332, 0.7682, 0.0302], ["O", 0.2733, 0.6006, 0.9307], ["O", 0.8068, 0.6111, 0.4151], ["O", 0.1686, 0.8393, 0.6775], ["O", 0.0687, 0.1797, 0.4], ["O", 0.2616, 0.1308, 0.8728], ["O", 0.7683, 0.2554, 0.89], ["O", 0.677, 0.8741, 0.98], ["La", 0.7846, 0.8312, 0.7771], ["Ga", 0.6849, 0.5071, 0.422], ["O", 0.4602, 0.8238, 0.3853], ["O", 0.5217, 0.3263, 0.3042], ["La", 0.4073, 0.2763, 0.7509], ["O", 0.8431, 0.1708, 0.5512], ["O", 0.094, 0.7021, 0.4436], ["O", 0.4942, 0.2531, 0.9351], ["O", 0.4248, 0.8698, 0.643], ["La", 0.7626, 0.9934, 0.1943], ["La", 0.566, 0.0334, 0.6152], ["O", 0.9155, 0.8433, 0.6068], ["O", 0.0184, 0.4519, 0.453], ["O", 0.5526, 0.7452, 0.82], ["O", 0.5928, 0.579, 0.3165], ["O", 0.5, 0.4681, 0.7608], ["O", 0.3113, 0.6141, 0.646], ["O", 0.9544, 0.963, 0.8037], ["O", 0.401, 0.3978, 0.5484], ["O", 0.6659, 0.8383, 0.6147], ["O", 0.7437, 0.3913, 0.3206], ["Ga", 0.448, 0.5311, 0.623], ["La", 0.2481, 0.1238, 0.5125], ["O", 0.5506, 0.6364, 0.5713], ["O", 0.1942, 0.8543, 0.9387], ["O", 0.8258, 0.1407, 0.3035], ["O", 0.8204, 0.5616, 0.7902], ["La", 0.2954, 0.7863, 0.4985], ["O", 0.322, 0.955, 0.1413], ["La", 0.8699, 0.1396, 0.7566], ["Ga", 0.2833, 0.8194, 0.0631], ["La", 0.1883, 0.4956, 0.071], ["Ga", 0.162, 0.2552, 0.8463], ["O", 0.8193, 0.4218, 0.0979], ["O", 0.0308, 0.4871, 0.92], ["O", 0.8498, 0.0668, 0.03], ["O", 0.0194, 0.2071, 0.8805], ["Ga", 0.1485, 0.257, 0.2884], ["O", 0.5823, 0.0842, 0.1433], ["O", 0.6244, 0.8273, 0.2187], ["La", 0.9149, 0.2578, 0.0358], ["La", 0.6148, 0.4336, 0.1667], ["O", 0.009, 0.5875, 0.1581]]}, "structure_after_r2scan": {"lattice_angstrom": [[11.552, 0.096, 0.06], [0.096, 11.973, -0.125], [0.06, -0.125, 11.75]], "sites_fractional": [["La", 0.1535, 0.6665, 0.8056], ["La", 0.219, 0.5123, 0.4897], ["O", 0.9059, 0.3454, 0.7216], ["Ga", 0.5323, 0.7579, 0.66], ["Ga", 0.0319, 0.9113, 0.6705], ["O", 0.859, 0.8788, 0.3461], ["La", 0.4353, 0.681, 0.2414], ["Ga", 0.2004, 0.0021, 0.2366], ["O", 0.4318, 0.5112, 0.1126], ["O", 0.96, 0.7437, 0.8786], ["La", 0.9283, 0.4619, 0.2732], ["O", 0.0541, 0.5356, 0.6734], ["La", 0.0138, 0.3144, 0.5635], ["Ga", 0.6984, 0.7707, 0.0957], ["O", 0.86, 0.7903, 0.106], ["O", 0.1818, 0.269, 0.6901], ["O", 0.2286, 0.7372, 0.1788], ["La", 0.9476, 0.6516, 0.5485], ["O", 0.0684, 0.041, 0.5981], ["O", 0.6931, 0.423, 0.5495], ["La", 0.2952, 0.9516, 0.7867], ["La", 0.6396, 0.0988, 0.943], ["La", 0.8745, 0.6006, 0.0009], ["O", 0.4293, 0.1571, 0.4426], ["O", 0.0607, 0.9513, 0.1913], ["O", 0.6394, 0.0145, 0.4188], ["O", 0.7122, 0.0157, 0.766], ["O", 0.0701, 0.3387, 0.183], ["La", 0.3539, 0.1488, 0.0333], ["O", 0.4571, 0.9835, 0.9049], ["La", 0.4757, 0.5828, 0.9353], ["O", 0.2551, 0.3349, 0.3828], ["Ga", 0.4124, 0.31, 0.4136], ["O", 0.2484, 0.3255, 0.9445], ["Ga", 0.9584, 0.4761, 0.7847], ["La", 0.9937, 0.909, 0.9879], ["La", 0.6813, 0.7961, 0.4109], ["La", 0.9378, 0.0403, 0.4314], ["O", 0.3236, 0.6261, 0.39], ["La", 0.6904, 0.2405, 0.4323], ["O", 0.6607, 0.6275, 0.0543], ["O", 0.2412, 0.1513, 0.2143], ["La", 0.6971, 0.385, 0.7399], ["La", 0.4718, 0.006, 0.299], ["Ga", 0.5237, 0.8495, 0.9348], ["La", 0.0318, 0.7624, 0.2564], ["O", 0.2406, 0.9691, 0.3857], ["O", 0.3714, 0.0936, 0.6691], ["O", 0.5917, 0.2231, 0.6624], ["O", 0.4344, 0.7665, 0.032], ["O", 0.2795, 0.5959, 0.9304], ["O", 0.8073, 0.6224, 0.4179], ["O", 0.1645, 0.8267, 0.6791], ["O", 0.0744, 0.1894, 0.4036], ["O", 0.2342, 0.1072, 0.8851], ["O", 0.7626, 0.2454, 0.8912], ["O", 0.6757, 0.8715, 0.9753], ["La", 0.7815, 0.8342, 0.7756], ["Ga", 0.6877, 0.518, 0.4309], ["O", 0.4598, 0.8305, 0.3845], ["O", 0.5304, 0.3265, 0.3161], ["La", 0.4064, 0.2767, 0.7475], ["O", 0.8547, 0.1815, 0.5526], ["O", 0.0948, 0.7058, 0.4392], ["O", 0.4893, 0.231, 0.9205], ["O", 0.4192, 0.8644, 0.6405], ["La", 0.7613, 0.9982, 0.2005], ["La", 0.5644, 0.0324, 0.6125], ["O", 0.9091, 0.8362, 0.6103], ["O", 0.0203, 0.4626, 0.4474], ["O", 0.55, 0.7438, 0.8165], ["O", 0.595, 0.5835, 0.3216], ["O", 0.4995, 0.4643, 0.764], ["O", 0.3089, 0.6104, 0.646], ["O", 0.9583, 0.9638, 0.8032], ["O", 0.3996, 0.3987, 0.5494], ["O", 0.6608, 0.8359, 0.6124], ["O", 0.7505, 0.4006, 0.3305], ["Ga", 0.4482, 0.5283, 0.6283], ["La", 0.2427, 0.1244, 0.521], ["O", 0.5524, 0.6289, 0.5754], ["O", 0.1944, 0.8432, 0.938], ["O", 0.8251, 0.1474, 0.3044], ["O", 0.8146, 0.5458, 0.8074], ["La", 0.2909, 0.7927, 0.4927], ["O", 0.3217, 0.9576, 0.1377], ["La", 0.8765, 0.1391, 0.755], ["Ga", 0.2835, 0.822, 0.064], ["La", 0.1926, 0.4819, 0.0574], ["Ga", 0.1579, 0.2404, 0.8464], ["O", 0.8171, 0.4247, 0.0988], ["O", 0.0416, 0.4981, 0.9165], ["O", 0.8452, 0.0623, 0.0326], ["O", 0.0118, 0.2123, 0.8903], ["Ga", 0.1521, 0.2593, 0.2869], ["O", 0.5753, 0.0819, 0.1416], ["O", 0.6245, 0.8348, 0.2189], ["La", 0.9029, 0.2516, 0.0441], ["La", 0.6158, 0.4379, 0.1793], ["O", 0.0156, 0.5907, 0.1552]]}, "run_times": ["r²SCAN and HSE06 on the channel's crystal in our DFT code (8 atoms): 8 s on 16 vCPUs (Intel Xeon).", "melt, quench and vibrations of the glass with PET-MAD, 6 runs (100 atoms): 1,603 to 2,159 s each on 4 vCPUs (AMD EPYC).", "r²SCAN relaxation of the glass in our DFT code, 6 runs (100 atoms): 119 to 457 s each on 16 vCPUs (AMD EPYC, Intel Xeon).", "levels of the glass in our DFT code, once with HSE06 and twice with dielectric-dependent PBE0, 6 runs (100 atoms): 349 to 1,596 s each on 16 vCPUs (AMD EPYC, Intel Xeon).", "melt and quench of the insulator on the channel with PET-MAD, 10 runs (270 atoms): 560 to 1,068 s each on 16 vCPUs (AMD EPYC, Intel Xeon).", "r²SCAN relaxation of the stack in our DFT code, 10 runs (366 atoms): 232 to 871 s each on 16 vCPUs (Intel Xeon)."]}